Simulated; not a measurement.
{"series": "Exchange of hfac in M(hfac)2 with H2O, in the gas", "what_changes": "the central atom, M", "about": "These values are gathered from the members' own records, and the series may have further members that aren't given here. A pair of members is compared in the methods that have both. The methods disagree on it if two put it in opposite orders, each by more than any stated margin, and it's otherwise too close to tell if one is within that margin. Signs are counted likewise. A percentage is null where the mean size is within the margin. Agreement between methods doesn't show that they're right.", "quantities": [{"quantity": "the reaction's enthalpy at 298 K, in kJ/mol", "methods_and_checks": ["Single points, in Gaussian bases, on PBE0-D3(BJ) structures, with shared vibrational and spin–orbit terms. CCSD(T) is in a triple-zeta basis, with MP2's correction to quadruple zeta. A member may never have been made. The check that follows covers only the members that are marked as within it. On 30 measured exchange enthalpies (nearly all the mean, per ligand, of replacing all of a centre's halides, methyls or hydrides with HF or water), ωB97M-V is off by a mean of 5 kJ/mol (11%), and passes the marks that were set beforehand."], "members": [{"member": "Mg(hfac)2", "ωB97M-V": 157.4, "PBE0-D3(BJ)": 158.3, "r²SCAN-D4": 160.2, "ωB97M(2)": 158.0}, {"member": "Sr(hfac)2", "ωB97M-V": 150.5, "PBE0-D3(BJ)": 147.8, "r²SCAN-D4": 147.9, "ωB97M(2)": 150.8}, {"member": "Ba(hfac)2", "ωB97M-V": 134.8, "PBE0-D3(BJ)": 129.0, "r²SCAN-D4": 128.4, "ωB97M(2)": 134.6}, {"member": "Mn(hfac)2", "ωB97M-V": 125.0, "PBE0-D3(BJ)": 119.9, "r²SCAN-D4": 118.1, "ωB97M(2)": 124.7}, {"member": "Fe(hfac)2", "ωB97M-V": 117.1, "PBE0-D3(BJ)": 118.4, "r²SCAN-D4": 124.7, "ωB97M(2)": 119.6}, {"member": "Ru(hfac)2", "note": "In ωB97M-V the quintet of Ru(OH)(hfac) is only 16 kJ/mol higher, which is too little to be sure of its spin.", "ωB97M-V": 163.3, "PBE0-D3(BJ)": 167.6, "r²SCAN-D4": 175.1, "ωB97M(2)": 176.4}, {"member": "Co(hfac)2", "ωB97M-V": 136.2, "PBE0-D3(BJ)": 134.9, "r²SCAN-D4": 132.6, "ωB97M(2)": 139.4}, {"member": "Ni(hfac)2", "note": "The methods disagree on the spin of Ni(hfac)2: the broken-symmetry singlet (a mixture of spins, with ⟨S²⟩ = 0.28 in ωB97M-V) is lower in r²SCAN-D4 and ωB97M(2). Every value is for the triplet.", "ωB97M-V": 122.7, "PBE0-D3(BJ)": 120.1, "r²SCAN-D4": 122.6, "ωB97M(2)": 118.6}, {"member": "Pd(hfac)2", "ωB97M-V": 180.4, "PBE0-D3(BJ)": 182.0, "r²SCAN-D4": 192.9, "ωB97M(2)": 195.3}, {"member": "Pt(hfac)2", "ωB97M-V": 214.1, "PBE0-D3(BJ)": 213.8, "r²SCAN-D4": 215.6, "ωB97M(2)": 226.2}, {"member": "Cu(hfac)2", "ωB97M-V": 120.8, "PBE0-D3(BJ)": 117.3, "r²SCAN-D4": 119.1, "ωB97M(2)": 122.1}, {"member": "Zn(hfac)2", "ωB97M-V": 109.1, "PBE0-D3(BJ)": 107.2, "r²SCAN-D4": 110.5, "ωB97M(2)": 112.0}, {"member": "Ge(hfac)2", "ωB97M-V": 26.7, "PBE0-D3(BJ)": 19.2, "r²SCAN-D4": 20.2, "ωB97M(2)": 24.9}, {"member": "Sn(hfac)2", "ωB97M-V": 63.6, "PBE0-D3(BJ)": 55.1, "r²SCAN-D4": 58.5, "ωB97M(2)": 62.7}], "agreement": {"margin": 4.0, "all methods": {"on_each_member's_sign": {"agree": 14, "disagree": 0}, "on_each_pair's_order": {"agree": 83, "disagree": 2, "too_close_to_tell": 6}}, "PBE0-D3(BJ) against ωB97M-V": {"on_each_member's_sign": {"agree": 14, "disagree": 0}, "on_each_pair's_order": {"agree": 84, "disagree": 0, "too_close_to_tell": 7}, "mean_difference": -2.22, "mean_absolute_difference_as_percent_of_the_mean_size": 2.6, "mean_absolute_difference_in_changes_between_members_as_percent_of_their_mean_size": 8.4}, "r²SCAN-D4 against ωB97M-V": {"on_each_member's_sign": {"agree": 14, "disagree": 0}, "on_each_pair's_order": {"agree": 83, "disagree": 1, "too_close_to_tell": 7}, "mean_difference": 0.336, "mean_absolute_difference_as_percent_of_the_mean_size": 3.9, "mean_absolute_difference_in_changes_between_members_as_percent_of_their_mean_size": 14.4}, "ωB97M(2) against ωB97M-V": {"on_each_member's_sign": {"agree": 14, "disagree": 0}, "on_each_pair's_order": {"agree": 85, "disagree": 0, "too_close_to_tell": 6}, "mean_difference": 3.11, "mean_absolute_difference_as_percent_of_the_mean_size": 3.2, "mean_absolute_difference_in_changes_between_members_as_percent_of_their_mean_size": 12.3}}}, {"quantity": "the saddle point's enthalpy over the separate reactants at 298 K, in kJ/mol", "methods_and_checks": ["Single points, in Gaussian bases, on PBE0-D3(BJ) structures, with shared vibrational and spin–orbit terms. CCSD(T) is in a triple-zeta basis, with MP2's correction to quadruple zeta. A member may never have been made. The check that follows covers only the members that are marked as within it. A check on 9 measured activation energies (of β-hydride elimination from alkyls of B, Al and Ga, and of the decay of SiH4, Si2H6 and GeH4) missed its marks, as only 5 gave a saddle in PBE0. With ωB97M-V added for such saddles, 9 of the same cases give one, and ωB97M-V is off by a mean of 10 kJ/mol (6.3%), and most on Si2H6, whose saddle lies under its products. Its changes between like molecules are 83% off, and too few are clear for a verdict. Any complex of the two reactants isn't calculated here. Where a Lewis acid meets a base such as NH3 or H2O, the barrier from their complex can be higher by 100 kJ/mol or more."], "members": [{"member": "Ru(hfac)2", "note": "In enthalpy the saddle lies below the separate products, so parting those takes more than this barrier. In ωB97M-V the quintet of Ru(OH)(hfac) is only 16 kJ/mol higher, which is too little to be sure of its spin. ", "ωB97M-V": 141.5, "PBE0-D3(BJ)": 121.8, "r²SCAN-D4": 101.0, "ωB97M(2)": 131.0}, {"member": "Ge(hfac)2", "note": "The saddle lies below the separate reactants, which first bind to each other. In enthalpy the saddle lies below the separate products, so parting those takes more than this barrier.", "ωB97M-V": -3.2, "PBE0-D3(BJ)": -13.1, "r²SCAN-D4": -17.3, "ωB97M(2)": 1.6}, {"member": "Sn(hfac)2", "note": "In enthalpy the saddle lies below the separate products, so parting those takes more than this barrier.", "ωB97M-V": 38.9, "PBE0-D3(BJ)": 33.9, "r²SCAN-D4": 33.2, "ωB97M(2)": 43.2}], "agreement": {"margin": 4.0, "all methods": {"on_each_member's_sign": {"agree": 2, "disagree": 0, "too_close_to_tell": 1}, "on_each_pair's_order": {"agree": 3, "disagree": 0}}, "PBE0-D3(BJ) against ωB97M-V": {"on_each_member's_sign": {"agree": 2, "disagree": 0, "too_close_to_tell": 1}, "on_each_pair's_order": {"agree": 3, "disagree": 0}, "mean_difference": -11.5, "mean_absolute_difference_as_percent_of_the_mean_size": 18.8, "mean_absolute_difference_in_changes_between_members_as_percent_of_their_mean_size": 10.2}, "r²SCAN-D4 against ωB97M-V": {"on_each_member's_sign": {"agree": 2, "disagree": 0, "too_close_to_tell": 1}, "on_each_pair's_order": {"agree": 3, "disagree": 0}, "mean_difference": -20.1, "mean_absolute_difference_as_percent_of_the_mean_size": 32.8, "mean_absolute_difference_in_changes_between_members_as_percent_of_their_mean_size": 24.0}, "ωB97M(2) against ωB97M-V": {"on_each_member's_sign": {"agree": 2, "disagree": 0, "too_close_to_tell": 1}, "on_each_pair's_order": {"agree": 3, "disagree": 0}, "mean_difference": -0.467, "mean_absolute_difference_as_percent_of_the_mean_size": 10.7, "mean_absolute_difference_in_changes_between_members_as_percent_of_their_mean_size": 10.6}}}]}